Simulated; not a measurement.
{"formula": "SrPtAuSb2", "space_group": "P2_1/m", "property": "Bader charges", "method": {"name": "r²SCAN, with Bader's analysis of the density", "program": "our DFT code", "known_error": "In our tests on over 100 crystals, our DFT code's and VASP's mean charges of an element differed by 0.01 e in the median, and by about 0.3 e at most, in perchlorates, where our DFT code's match a calculation with all the electrons."}, "notes": ["Sites are numbered by element in the order of the structure's list, and are given only where an element's atoms differ by 0.05 e or more.", "A Bader charge is not an oxidation state: in a salt it's usually smaller, and in an alloy it also counts how the atoms share the space.", "Our own script averages the atoms' charges, and gives any maximum of the density on a bond between two like atoms of a non-metal or metalloid to those atoms.", "Electrons between the atoms, as in an electride, count as an atom's unless the density has a maximum there.", "The values leave out spin–orbit coupling."], "structure": {"cell": {"a": 4.811, "b": 4.723, "c": 10.755, "beta": 91.63}, "sites": [["Sr", "2e", 0.2335, 0.25, 0.249], ["Pt", "2e", 0.2551, 0.25, 0.6174], ["Au", "2e", 0.8027, 0.25, 0.0005], ["Sb", "2e", 0.2945, 0.25, 0.8618], ["Sb", "2e", 0.7487, 0.25, 0.5023]], "relaxed_in": "r²SCAN", "starting_structure": "a calculated one from the Open Quantum Materials Database"}, "values": {"mean_charges_e": {"Sr": 1.47, "Pt": -1.18, "Au": -0.65, "Sb": 0.18}, "charges_of_unlike_sites_e": {"Sb1": 0.05, "Sb2": 0.31}, "mean_basin_volumes_Å3": {"Sr": 19.7, "Pt": 26.7, "Au": 25.5, "Sb": 25.1}}, "ground_state": {"method": "r²SCAN", "program": "our DFT code", "energy_above_hull_meV_per_atom": 45, "magnetic_order": "none"}, "run_times": {"this_property": ["Our DFT code, r²SCAN single point with Bader charges (10 atoms, 384 k-points): 16 s on 16 vCPUs (AMD EPYC)."]}}